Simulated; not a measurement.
{"formula": "BaPd2Au", "space_group": "R-3m", "property": "relaxed structure and formation energy", "method": {"name": "r²SCAN", "program": "dft", "known_error": "On alloys and other crystals with few anions or none in our tests, it missed measured formation enthalpies by 0.05 eV per atom and volumes by 1.5% on average. Its competing phases and elements may have used any of our builds. Put on one zero, their energies agreed within 0.13 meV per atom in nine of ten, but about one magnetic run in fifty ended in another state."}, "notes": ["A learned potential took the relaxation's first steps, and DFT finished it. No distortion of lower symmetry was looked for, except any that an order of spins or orbitals brings, so the crystal may be unstable against one.", "The values with spin–orbit coupling rest on a further run, with no atom moved. All the others leave it out.", "The hull is built from a list of measured and predicted phases of these elements, in the same method. Most of those were relaxed by a learned potential and then loosely by DFT, which in a few left the potential's cell as it was.", "In our tests the cohesive energies of 22 transition metals missed by 0.4 eV per atom on average, and a compound carries its elements' errors in proportion.", "The states at the Fermi level are averaged over about 0.1 eV.", "A label such as Ba1 counts that element's sites, in the structure's order.", "The formation energy is relative to bcc Ba, fcc Pd (ferromagnetic in r²SCAN, unlike the real metal; the moments lower that metal by about 10 meV per Pd atom) and fcc Au.", "Our list of phases has no other structure of this formula, so none was compared."], "structure": {"cell": {"a": 5.714, "c": 27.1}, "sites": [["Ba", "3a", 0, 0, 0], ["Ba", "6c", 0, 0, 0.1371], ["Pd", "18h", 0.166, 0.834, 0.2506], ["Au", "3b", 0, 0, 0.5], ["Au", "6c", 0, 0, 0.3327]], "relaxed_in": "r²SCAN", "before_relaxation": {"source": "a guess, made by putting other elements into another crystal's structure, and relaxing or resizing it with learned potentials", "space_group": "R-3m", "cell": {"a": 5.694, "c": 27.072}, "sites": [["Ba", "3a", 0, 0, 0], ["Ba", "6c", 0, 0, 0.137], ["Pd", "18h", 0.1657, 0.8343, 0.2505], ["Au", "3b", 0, 0, 0.5], ["Au", "6c", 0, 0, 0.3327]]}}, "values": {"formation_energy_eV_per_atom": -0.626, "energy_above_hull_meV_per_atom": 0, "cohesive_energy_eV_per_atom": 4.04, "band_gap_eV": 0.0, "states_at_fermi_level_per_eV_per_atom": 0.28, "unenhanced_sommerfeld_coefficient_mJ_per_K2_per_mol_of_atoms": 0.65, "density_g_per_cm3": 10.67, "volume_Å3_per_atom": 21.28, "magnetic_order": "none", "formation_energy_with_spin_orbit_eV_per_atom": -0.623, "band_gap_with_spin_orbit_eV": 0.0, "states_at_fermi_level_with_spin_orbit_per_eV_per_atom": 0.29, "dimensions_of_bonding": 3, "is_polar": false, "nearest_neighbours_Å": {"Pd–Au": 2.77, "Ba–Pd": 3.21, "Ba–Au": 3.3}, "neighbours": {"Ba1": "6 Au at 3.30 Å, 12 Pd at 3.63 Å and 2 Ba at 3.72 Å", "Ba2": "9 Pd (6 at 3.21 and 3 at 3.49 Å), 3 Au at 3.39 Å and 4 Ba (3 at 3.67 and 1 at 3.72 Å)", "Pd": "3 Au (1 at 2.77, 1 at 2.80 and 1 at 2.81 Å), 4 Pd (2 at 2.85 and 2 at 2.87 Å) and 5 Ba (2 at 3.21, 1 at 3.49 and 2 at 3.63 Å) [icosahedron]", "Au1": "6 Pd at 2.81 Å and 6 Ba at 3.39 Å [icosahedron]", "Au2": "6 Pd (3 at 2.77 and 3 at 2.80 Å), 3 Ba at 3.30 Å and 3 Au at 3.30 Å"}, "lowest_mixture_of_other_formulas": [{"formula": "Ba3Pd7Au2", "space_group": "R-3m", "share_of_atoms": 0.778, "formation_energy_eV_per_atom": -0.599, "structure_is_from": "Alexandria"}, {"formula": "BaAu2", "space_group": "P6/mmm", "share_of_atoms": 0.111, "formation_energy_eV_per_atom": -0.816, "structure_is_from": "the Materials Project"}, {"formula": "Ba2Pd5Au5", "space_group": "Pmmm", "share_of_atoms": 0.111, "formation_energy_eV_per_atom": -0.554, "structure_is_from": "OQMD"}], "energy_above_that_mixture_meV_per_atom": -8}, "notes_on_the_results": {"notes": ["The relaxed crystal is itself among the listed phases, one built by analogy with a form of SrPd₂Au.", "No lower state came from starting with parallel spins."]}, "run_times": {"relaxation_and_ground_state": ["The learned potential PET-MAD, first guess at the structure, which DFT may not use (12 atoms): 14 s on 4 vCPUs (AMD EPYC).", "r²SCAN single point, 5 runs (12 atoms): from 15 s (32 k-points, spin-polarised) to 25 s (196 k-points, spin-polarised, light settings) on 4 vCPUs (AMD EPYC), summing to 1.7 min.", "r²SCAN relaxation (12 atoms, 196 k-points, 5 steps): 11 s on 16 vCPUs (AMD EPYC).", "r²SCAN single point with band energies (12 atoms, 196 k-points, bands at 98 k-points): 15 s on 16 vCPUs (AMD EPYC).", "r²SCAN single point with density of states (12 atoms, 108 k-points, 864-point k-mesh for the density of states): 13 s on 16 vCPUs (AMD EPYC).", "r²SCAN+SOC single point with density of states (12 atoms, 108 k-points, 864-point k-mesh for the density of states): 36 s on 16 vCPUs (AMD EPYC).", "Together these used 28 vCPU-minutes."]}}